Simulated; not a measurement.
{"formula": "CaAl2SiO6", "space_group": "Cc", "property": "point defect", "of": {"defect": "interstitial H"}, "method": {"name": "r²SCAN supercell at one k-point, searched from several starting structures in PBEsol, corrected for its size, and set against HSE06's band edges", "program": "VASP 6.6.1, with our DFT code for the band edges and the permittivity, and pydefect 0.10.1 for the correction", "known_error": "Hydrogen's levels were 0.07 eV from measured ones on average in eight semiconductors, though in wide gaps it came out deep where a shallow state is also seen; formation energies were 0.5 eV off for Schottky and Frenkel pairs, nearly all in halides, and a like calculation of neutral oxygen vacancies was 0.8 eV off."}, "notes": ["Charges from +1 to −1 were calculated, in a supercell of 80 atoms whose images lie 9.6 Å apart. There, at one mean-value k-point, away from Γ, VASP relaxed eleven defect structures with PBEsol, and then, with r²SCAN, the best at each charge that the defect held. A relaxation stops, often at its first step in the second functional, once it is predicted to gain under 4 meV more in the first or 8 meV in the second, and that gain is counted. One that runs out of steps may have up to 50 meV left. The size correction (after Kumagai and Oba) uses a static permittivity of 8.5 to 9.5 by axis.", "Only its likeliest places were calculated, so a lower one may have been missed. Only the nearest neighbours are listed, so longer bonds may be left out. HSE06 often makes so wide a gap too narrow, by a few tenths of an eV or, in the widest, by over 2 eV, so levels may lie further from one edge or both than is given, and one just inside the true gap may be missed. The edges' error also passes into the formation energies of charged states, and of those with a shallow or localised carrier.", "The remaining notes are on the crystal's structure and ground state.", "The gap in r²SCAN is typically 20 to 30% too narrow, by our tests."], "caution": "The crystal's structure or ground state is in some doubt; see the notes after the results.", "structure": {"cell": {"a": 9.631, "b": 8.631, "c": 5.268, "beta": 105.91}, "sites": [["Ca", "4a", 0, 0.1866, 0], ["Al", "4a", 0.0081, 0.4107, 0.5208], ["Al", "4a", 0.2972, 0.402, 0.9695], ["Si", "4a", 0.2223, 0.0963, 0.5418], ["O", "4a", 0.1065, 0.4266, 0.8833], ["O", "4a", 0.1402, 0.2576, 0.4626], ["O", "4a", 0.1626, 0.0111, 0.7714], ["O", "4a", 0.3737, 0.4742, 0.7329], ["O", "4a", 0.3719, 0.2226, 0.0802], ["O", "4a", 0.3973, 0.0898, 0.634]], "relaxed_in": "r²SCAN", "starting_structure": "a calculated one from the Materials Project"}, "values": {"host_band_gap_eV": 6.64, "stable_charges": [1, -1], "transition_levels": [{"charges": "+1/-1", "above_valence_band_eV": 4.39, "below_conduction_band_eV": 2.25}], "formation_energy_with_fermi_level_at_valence_band_top_eV": {"+1": -2.19, "-1": 6.59}, "formation_energy_with_fermi_level_in_mid_gap_eV": 1.13, "growth_for_these_energies": {"favours_the_defect": "most", "chemical_potentials_from_elements_at_0_K_eV": {"H": -0.71}, "in_equilibrium_with": ["H₂ gas at 1000 K and 1 bar"]}}, "ground_state": {"method": "r²SCAN", "program": "our DFT code", "energy_above_hull_meV_per_atom": 56, "magnetic_order": "none"}, "notes_on_the_results": {"notes": ["Aligned by the mean electrostatic potential, HSE06's valence-band top lies 0.85 eV below r²SCAN's, and its conduction-band bottom 0.18 eV above r²SCAN's, whose gap is 5.62 eV with the supercell's settings. Unless it is said below, a deep level stays put while those edges move, so its depth changes by that edge's shift.", "The level (+1/−1) takes more than one electron at once (negative U), and there the charge 0 lies 1.21 eV higher.", "At a charge of +1, it has 1 O at 0.98 Å. At a charge of −1, it has 1 Si at 1.53 Å and 1 Ca at 2.23 Å.", "With the Fermi level at the valence-band top, the formation energy is 3.41 eV at a charge of 0. By these runs that charge is never stable.", "H₂ is taken as no richer than at 1000 K and 1 bar, and all else is at 0 K. Steam and hydrogen's other gaseous compounds are counted only as solids at 0 K, so in a crystal that hydrogen reduces easily the true formation energy is higher. With the Fermi level less than 2.19 eV above the valence-band top, or less than 0.05 eV below the conduction-band bottom, its energy is below zero, so it would form until it had pushed the Fermi level back.", "The remaining notes are on the crystal's structure and ground state.", "Another structure of this formula, one from the Materials Project in space group C2, lies 36 meV per atom below the crystal."]}, "run_times": {"this_property": ["Our DFT code, r²SCAN single point (20 atoms, 45 k-points): 17 s on 4 vCPUs (Intel Xeon).", "Our DFT code, HSE06 single point with band energies (20 atoms, 30 k-points, bands at 1 k-point): 30 s on 16 vCPUs (AMD EPYC).", "Our DFT code, r²SCAN single point with band energies (20 atoms, 90 k-points, bands at 4 k-points): 17 s on 4 vCPUs (Intel Xeon).", "Our DFT code, r²SCAN DFPT Γ-point phonons, permittivity and Born charges with their ground state (20 atoms, 45 k-points, further k-points of its own for the field's response): 30 s on 16 vCPUs (AMD EPYC).", "pydefect, finite-size charge corrections, 11 runs: 1 to 2 s each on 4 vCPUs (AMD EPYC), summing to 21 s.", "Its runs, timed or not, include those on the perfect crystal, and any on an element, but not those behind its hull of competing phases."]}}